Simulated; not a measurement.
{"formula": "V3WRu2", "space_group": "P4/mmm", "property": "optical response and colour of a metal", "method": {"name": "r²SCAN", "program": "dft", "known_error": "In our tests on 21 metals, its reflectance near 633 nm missed the measured one by 4 percentage points in the median, but by 19 to 28 in copper, TiN and AuAl₂, and in an earlier test by 38 in VN."}, "notes": ["The spectrum is that of independent particles, without local fields or spin–orbit coupling. The free electrons' damping isn't calculated, but taken as 0.1 eV. The transitions between bands are smeared by 0.1 eV, and their lifetimes, which would smooth peaks and dips, are left out.", "A reflectance is a flat surface's at normal incidence, and the colour is that of its mirror reflection in daylight. They and ε are means over polarisations. The film is free-standing and has that mean ε, and the sunlight is AM1.5G. The sphere is far smaller than the wavelength, and a value for a range is a mean over photon energy. The dip is the lowest clear local minimum from 390 to 750 nm, and its place is only rough.", "These are the figures of the magnetic order that is given, and can change much with that order. The plasma energy and colour can be far off if the moments are false.", "The lowest plasmon is taken as the first energy at which ε₁ rises through zero with an ε₂ under 2, or under 5 if that zero is sharp. The strongest peak of energy loss can lie far higher. Over 8 eV ε₁ often grazes zero, so the plasmon can be many eV wide, and another zero could have counted. Its energy hasn't been tested against measurement.", "The remaining notes are on the crystal's structure and ground state.", "r²SCAN can give a metal moments that are too large, or that the real one lacks, and can choose the wrong order."], "structure": {"cell": {"a": 3.012, "c": 9.084}, "sites": [["V", "1a", 0, 0, 0], ["V", "2g", 0, 0, 0.3332], ["W", "1d", 0.5, 0.5, 0.5], ["Ru", "2h", 0.5, 0.5, 0.1647]], "relaxed_in": "r²SCAN", "starting_structure": "a calculated one from the Alexandria database"}, "values": {"unscreened_plasma_energy_of_free_electrons_eV": 4.16, "least_unscreened_plasma_energy_over_polarisations_eV": 3.67, "polarisation_of_plasmon_and_onset": "across c", "lowest_plasmon_eV": 11.43, "interband_onset_eV": null, "reflectance_percent": {"450 nm": 61, "550 nm": 60, "633 nm": 59, "650 nm": 59}, "permittivity_at_633_nm": {"ε1": 6.8, "ε2": 33}, "dip_in_reflectance": {"wavelength_nm": 650, "reflectance_percent": 59}, "interband_ε2": {"0.5 eV": 92, "0.75 eV": 86, "1 eV": 67, "1.25 eV": 50, "1.5 eV": 34, "2 eV": 34, "3 eV": 33, "5 eV": 14}, "colour_CIELAB": {"L*": 82, "a*": 0, "b*": -1, "C*": 1}, "sunlight_absorbed_by_an_opaque_piece_percent": 35, "daylight_through_a_10_nm_film_percent": 12, "width_of_hyperbolic_range_eV": 0.0, "absorption_of_a_small_sphere_in_water_um2_per_um3": {"400 to 700 nm": 7.5, "700 to 1350 nm": 3.4}, "mean_interband_ε2_from_800_to_2500_nm": 65}, "ground_state": {"method": "r²SCAN", "program": "dft", "energy_above_hull_meV_per_atom": 29, "magnetic_order": "ferromagnetic"}, "notes_on_the_results": {"notes": ["The free electrons' plasma energy is 4.16 eV (4.4 across c and 3.7 along c). The plasmon is given for light polarised across c, where the crystal conducts best. That polarisation's ε₁ first rises through zero at 0.64 eV, but with an ε₂ of 91 that is too damped to count as a plasmon. The lowest zero that is sharp, or has little loss, is the plasmon at 11.43 eV.", "For light polarised across c, the ε₂ of the transitions between bands is already over 1 at 0.3 eV, the lowest energy that is looked at, so no onset is given. A clear window, in which it stays under 1 just above the plasmon, is looked for only where the plasmon lies under 5 eV.", "At 633 nm, depending on the polarisation, it reflects 58% across c and 61% along c, a contrast of 3 points.", "The absorption of a small sphere of it in water has no strong, clear peak between 0.5 and 5 eV, but rises to 33 μm² per μm³ by 5 eV. The sphere's plasmon needs ε₁ near −3.5 and a small ε₂.", "From 0.89 eV to 1.12 eV, ε₁ is negative for one polarisation and positive for another, and that is the widest of several such stretches. But to count as hyperbolic it has to be larger in size than ε₂ in both, and no such range is 0.05 eV wide. Within that stretch it comes nearest at 1.00 eV, where ε is −11 + 72i across c and 6.0 + 64i along c."]}, "run_times": {"this_property": ["r²SCAN single point with independent-particle optics (6 atoms, 1,024 k-points, 102 bands, k·p interpolation between the k-points, spin-polarised): 4.2 min on 4 vCPUs (Intel Xeon)."]}}